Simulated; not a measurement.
{"formula": "Ni2Zn11", "space_group": "I-43m", "property": "electric field gradients and quadrupole couplings", "method": {"name": "r²SCAN", "program": "our DFT code", "known_error": "In our tests on 74 crystals, 83 quadrupole couplings of various elements lay typically 10% from the measured ones, and within 25% four times in five, though small ones can be far off."}, "notes": ["The gradients are for atoms at rest. Vzz is the tensor's principal value of largest size. A coupling is the size of eQVzz/h, for the isotope's tabulated quadrupole moment Q (Stone, IAEA, INDC(NDS)-0833, 2021). A site's number counts its element's sites in the structure's order.", "The gradient at Ni is less sure than the known error says. In our repeats of gradients over 0.3 × 10²¹ V/m² that passed our other checks, our DFT code's and VASP's sizes differed by over a quarter at 17 of 48 sites of Ni and 12 of 44 of Ir, against 4% of all others."], "caution": "Some of these results are doubtful; see the notes after them.", "structure": {"cell": {"a": 8.815}, "sites": [["Ni", "8c", 0.1717, 0.1717, 0.1717], ["Zn", "8c", 0.3953, 0.3953, 0.3953], ["Zn", "12e", 0.355, 0, 0], ["Zn", "24g", 0.1932, 0.1932, 0.4554]], "relaxed_in": "r²SCAN", "starting_structure": "a measured one from the Crystallography Open Database"}, "values": {"sites": {"Ni": {"Vzz_1e21_V_per_m2": -1.03, "asymmetry": 0.0, "isotope": "61Ni", "quadrupole_coupling_size_MHz": 4.02, "highest_NQR_line_MHz": 2.01}, "Zn1": {"Vzz_1e21_V_per_m2": 4.35, "asymmetry": 0.0, "Vzz_axis": "along ⟨111⟩", "isotope": "67Zn", "quadrupole_coupling_size_MHz": 12.8, "highest_NQR_line_MHz": 3.85}, "Zn2": {"Vzz_1e21_V_per_m2": 4.28, "asymmetry": 0.04, "Vzz_axis": "along ⟨110⟩", "isotope": "67Zn", "quadrupole_coupling_size_MHz": 12.6, "highest_NQR_line_MHz": 3.79}, "Zn3": {"Vzz_1e21_V_per_m2": -6.12, "asymmetry": 0.15, "Vzz_axis": "towards a neighbouring Ni", "isotope": "67Zn", "quadrupole_coupling_size_MHz": 18.1, "highest_NQR_line_MHz": 5.39}}}, "ground_state": {"method": "r²SCAN", "program": "our DFT code", "energy_above_hull_meV_per_atom": 0, "magnetic_order": "none"}, "notes_on_the_results": {"notes": ["At Ni, a coarser mesh of k-points may change the gradient by up to a quarter, or by 0.04 × 10²¹ V/m² where it is small."]}, "run_times": {"this_property": ["Our DFT code, r²SCAN single point with electric field gradients (26 atoms, 7×7×7 k-mesh): 22 s on 16 vCPUs (AMD EPYC).", "Our DFT code, r²SCAN single point with electric field gradients (26 atoms, 6×6×6 k-mesh): 73 s on 4 vCPUs (AMD EPYC).", "Together these used 11 vCPU-minutes."]}}